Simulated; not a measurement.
{"formula": "MgWO4", "space_group": "P2/c", "property": "each d shell's own U and V, and the gap and moments with them", "method": {"name": "linear response for U and V in r²SCAN, starting from the crystal as relaxed in r²SCAN", "program": "dft", "settings": {"element": "W"}, "run_in": "r²SCAN+U+V", "as_run": ["The DFT code calculated U and V by linear response in r²SCAN, without spin and with no atom moved, and repeated that until they were self-consistent."], "by_quantity": ["band gap: r²SCAN with its own U and V"], "in_general": "U, the repulsion within a d shell, and V, that with the ligands' p shells, come from their occupations' response to shifted levels, self-consistently in r²SCAN, on the ground state's structure and magnetic order. A U belongs to its functional and orbitals, here the 2+ ions'. Gaps missed measured ones by 0.4 eV on average in chlorides, bromides and chalcogenides, and 1 in oxides. MnF₂'s is over 3 eV too narrow. The DFT code calculates the states, their responses and each U and V. Our own scripts take means, gaps and orbitals' shares from its outputs, and the middle of any V that it gives only as a range.", "caveats": ["U and V are calculated, but the orbitals on which they act were chosen here partly for giving gaps nearer to some measured ones, perhaps including this crystal's."]}, "notes": ["The DFT code calculated U and V by linear response in r²SCAN, without spin and with no atom moved, and repeated that until they were self-consistent."], "values": {"mean_U_by_linear_response_in_r²SCAN_in_eV": 3.36, "mean_V_to_the_ligands_by_linear_response_in_r²SCAN_in_eV": 0.74, "band_gap_by_r²SCAN+U+V_in_eV": 4.37, "band_gap_by_r²SCAN+U_with_its_own_U_and_no_V_in_eV": 4.04, "largest_moment_of_an_atom_by_r²SCAN+U+V_in_μB": 0}, "structure": {"cell": {"a": 4.685, "b": 5.687, "c": 4.923, "beta": 90.5}, "sites": [["Mg", "2e", 0, 0.1712, 0.25], ["W", "2f", 0.5, 0.6827, 0.25], ["O", "4g", 0.243, 0.1229, 0.5995], ["O", "4g", 0.284, 0.3925, 0.0634]], "relaxed_in": "r²SCAN", "starting_structure": "a measured one from the Crystallography Open Database"}, "notes_on_the_results": {"notes": ["U: W 3.36 eV. V: W–O 0.86 eV at 1.79 Å and 0.59 eV at 2.14 Å, with 0.77 eV at lengths between.", "Raising the d levels of one W atom drives electrons out of its shell at 0.397 per eV with the potential held, and at 0.165 once the other electrons have responded. U is roughly the difference of those two rates' reciprocals.", "Occupations of the natural d orbitals, out of 1: W, 3.42 electrons, 0.38 × 2, 0.33, 0.31 × 2 of each spin.", "Band gap: U and V give 4.37 eV, the same U alone gives 4.04 eV, and plain r²SCAN gives 3.80 eV.", "Within 0.3 eV of the k-mesh's band edges, the valence band is 98% O p, and the conduction band 75% W d and 20% O p. Here d is counted on the 2+ ions' orbitals."]}, "run_times": {"this_calculation": ["r²SCAN+U+V self-consistent Hubbard parameters by DFPT with ground states and bands (12 atoms, 16 k-points, 16-point q-mesh): 4.0 min on 16 vCPUs (Intel Xeon)."]}}